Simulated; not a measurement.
{"formula": "Zr2CrCo3", "space_group": "R-3m", "property": "plasma frequency and Fermi velocity", "method": {"name": "r²SCAN", "program": "The DFT code and BoltzTraP2 26.3.1", "known_error": "In our tests on 28 metals, its plasma frequencies missed the measured ones by 13% in the median and were mostly too high, most of all in the magnets Fe and FeSn, at 1.7 and 2.6 times the measured."}, "notes": ["BoltzTraP2 interpolated the bands from 231 irreducible k-points. The sums over the Fermi surface are at 300 K, without spin–orbit coupling. The plasma frequency is Drude's, unscreened. All electrons are taken to have one mean free path λ, which isn't calculated. Correlations that make electrons heavier are left out.", "These are the figures of the magnetic order that is given, and can change much with that order.", "The remaining notes are on the crystal's structure and ground state.", "r²SCAN puts the magnetic metals Cr, Fe and Co too low in energy beside many of their compounds, so one that has been made can seem unstable, most of all where that element is among its competing phases.", "r²SCAN can give a metal moments that are too large, or that the real one lacks, and can choose the wrong order."], "structure": {"cell": {"a": 4.973, "c": 12.175}, "sites": [["Zr", "6c", 0, 0, 0.3748], ["Cr", "3a", 0, 0, 0], ["Co", "9d", 0.5, 0, 0.5]], "relaxed_in": "r²SCAN", "starting_structure": "a calculated one from the Alexandria database"}, "values": {"plasma_frequency_eV": 3.27, "rms_fermi_velocity_1e5_m_per_s": 2.83, "resistivity_times_mean_free_path_1e-16_ohm_m2": 13.8, "lowest_plasma_frequency_eV": 3.16, "highest_plasma_frequency_eV": 3.32, "resistivity_times_mean_free_path_along_best_axis_1e-16_ohm_m2": 13.3, "resistivity_times_mean_free_path_along_worst_axis_1e-16_ohm_m2": 15.0, "spin_polarisation_of_current_percent": 17}, "ground_state": {"method": "r²SCAN", "program": "dft", "energy_above_hull_meV_per_atom": 107, "magnetic_order": "ferromagnetic"}, "notes_on_the_results": {"notes": ["The plasma frequency is 3.32 eV in the ab plane and 3.16 along c, with a root mean square of 3.27.", "The resistivity times λ is 13.3 × 10⁻¹⁶ Ω m² in the ab plane and 15.0 along c, with a harmonic mean of 13.8.", "The mean plasma frequency is 2.50 eV for the majority spin and 2.10 eV for the minority spin, which add in squares. In these sums the two spins have 0.38 and 0.36 states per eV and atom, with root-mean-square velocities of 3.00 and 2.62 × 10⁵ m/s. With one relaxation time, the current's spin polarisation is 17%, in favour of the majority spin."]}, "run_times": {"this_property": ["r²SCAN single point with band energies, 3 runs (6 atoms, 1,024 k-points, spin-polarised): from 11 s (bands at 111 k-points) to 19 s (bands at 320 k-points) on 16 vCPUs (AMD EPYC), summing to 43 s.", "BoltzTraP2, band interpolation and Boltzmann transport, 2 runs (6 atoms): 6 s (13 bands, 111 irreducible k-points) and 6 s (14 bands, 231 irreducible k-points) on 4 vCPUs (AMD EPYC).", "Together these used 12 vCPU-minutes."]}}